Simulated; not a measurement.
{"formula": "Pd3Se", "space_group": "Immm", "property": "optical response and colour of a metal", "method": {"name": "r²SCAN", "program": "dft", "known_error": "In our tests on 21 metals, its reflectance near 633 nm missed the measured one by 4 percentage points in the median, but by 19 to 28 in copper, TiN and AuAl₂, and in an earlier test by 38 in VN."}, "notes": ["The spectrum is that of independent particles, without local fields or spin–orbit coupling. The free electrons' damping isn't calculated, but taken as 0.1 eV. The transitions between bands are smeared by 0.1 eV, and their lifetimes, which would smooth peaks and dips, are left out.", "A reflectance is a flat surface's at normal incidence, and the colour is that of its mirror reflection in daylight. They and ε are means over polarisations. The film is free-standing and has that mean ε, and the sunlight is AM1.5G. The sphere is far smaller than the wavelength, and a value for a range is a mean over photon energy.", "The lowest plasmon is taken as the first energy at which ε₁ rises through zero with an ε₂ under 2, or under 5 if that zero is sharp. The strongest peak of energy loss can lie far higher. Over 8 eV ε₁ often grazes zero, so the plasmon can be many eV wide, and another zero could have counted. Its energy hasn't been tested against measurement."], "caution": "The crystal's structure or ground state is in some doubt; see the notes after the results.", "values": {"unscreened_plasma_energy_of_free_electrons_eV": 5.31, "least_unscreened_plasma_energy_over_polarisations_eV": 4.47, "polarisation_of_plasmon_and_onset": "along a", "lowest_plasmon_eV": 16.95, "interband_onset_eV": null, "reflectance_percent": {"450 nm": 58, "550 nm": 56, "633 nm": 54, "650 nm": 54}, "permittivity_at_633_nm": {"ε1": -0.06, "ε2": 20}, "interband_ε2": {"0.5 eV": 49, "0.75 eV": 28, "1 eV": 23, "1.25 eV": 24, "1.5 eV": 22, "2 eV": 20, "3 eV": 13, "5 eV": 6.5}, "plasmonic_quality_−ε1/ε2_at_633_nm": 0.0, "colour_CIELAB": {"L*": 80, "a*": -1, "b*": -1, "C*": 2}, "sunlight_absorbed_by_an_opaque_piece_percent": 39, "daylight_through_a_10_nm_film_percent": 21, "width_of_hyperbolic_range_eV": 0.0, "absorption_of_a_small_sphere_in_water_um2_per_um3": {"400 to 700 nm": 15, "700 to 1350 nm": 5.8}, "mean_interband_ε2_from_800_to_2500_nm": 27}, "structure": {"cell": {"a": 3.201, "b": 4.404, "c": 8.944}, "sites": [["Pd", "2a", 0, 0, 0], ["Pd", "4j", 0.5, 0, 0.2789], ["Se", "2c", 0.5, 0.5, 0]], "relaxed_in": "r²SCAN", "starting_structure": "a calculated one from the Alexandria database"}, "ground_state": {"method": "r²SCAN", "program": "dft", "energy_above_hull_meV_per_atom": 117, "magnetic_order": "none"}, "notes_on_the_results": {"notes": ["The free electrons' plasma energy is 5.31 eV (5.9 along a, 5.5 along b and 4.5 along c). The plasmon is given for light polarised along a, where the crystal conducts best. That polarisation's ε₁ first rises through zero at 4.59 eV, but with an ε₂ of 5.5 that is too damped to count as a plasmon. The lowest zero that is sharp, or has little loss, is the plasmon at 16.95 eV.", "For light polarised along a, the ε₂ of the transitions between bands is already over 1 at 0.3 eV, the lowest energy that is looked at, so no onset is given. A clear window, in which it stays under 1 just above the plasmon, is looked for only where the plasmon lies under 5 eV.", "At 633 nm, by axis, ε is −3.1 + 20i along a, −0.70 + 20i along b and 3.6 + 21i along c. Depending on the polarisation, it reflects 57% along a, 54% along b and 52% along c, a contrast of 5 points.", "The absorption of a small sphere of it in water has no strong, clear peak between 0.5 and 5 eV, but rises to 72 μm² per μm³ by 5 eV. The sphere's plasmon needs ε₁ near −3.5 and a small ε₂.", "From 5.96 eV to 7.22 eV, ε₁ is negative for one polarisation and positive for another, and that is the widest of several such stretches. But to count as hyperbolic it has to be larger in size than ε₂ in both, and no such range is 0.05 eV wide. Within that stretch it comes nearest at 6.60 eV, where ε is −2.4 + 5.7i along a, 1.1 + 4.6i along b and 0.33 + 4.8i along c.", "The remaining notes are on the crystal's structure and ground state.", "Another structure of this formula, one built by analogy with a form of Pd₃S, in space group Cmcm, lies 97 meV per atom below the crystal."]}, "run_times": {"this_property": ["r²SCAN single point with independent-particle optics (4 atoms, 1,024 k-points, 71 bands, k·p interpolation between the k-points): 72 s on 4 vCPUs (AMD EPYC)."]}}